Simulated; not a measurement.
{"formula": "C6H2PO2F5", "space_group": "P2_1", "property": "point defect", "of": {"defect": "O vacancy", "site": ["O", "2a", 0.2561, 0.1721, 0.0327]}, "method": {"name": "DD-RSH-CAM supercell at one k-point, with the atoms held where r²SCAN+rVV10 left them after a search in PBEsol, and corrected for its size", "program": "VASP 6.6.1, with our DFT code for the band gap and the permittivities, and pydefect 0.10.1 for the correction", "known_error": "Seven anion vacancies' levels were 0.2 eV from measured ones on average."}, "notes": ["Only the nearest neighbours are listed, so longer bonds may be left out.", "The remaining notes are on the crystal's structure and ground state.", "In a crystal of molecules, the gap in r²SCAN+rVV10 was typically 35 to 45% narrower than by G₀W₀ in our tests."], "caution": "Some of these results are doubtful; see the notes after them.", "values": {"host_band_gap_eV": 7.37, "stable_charges": [2, 1, 0], "transition_levels": [{"charges": "+2/+1", "above_valence_band_eV": 0.84, "below_conduction_band_eV": 6.53}, {"charges": "+1/0", "above_valence_band_eV": 1.79, "below_conduction_band_eV": 5.58}]}, "structure": {"cell": {"a": 5.934, "b": 5.814, "c": 10.704, "beta": 93.9}, "sites": [["C", "2a", 0.0971, 0, 0.3838], ["C", "2a", 0.1105, 0.1921, 0.7899], ["C", "2a", 0.1014, 0.6468, 0.2688], ["C", "2a", 0.116, 0.5479, 0.671], ["C", "2a", 0.216, 0.3946, 0.7565], ["C", "2a", 0.2062, 0.7979, 0.3543], ["H", "2a", 0.1, 0.2289, 0.0557], ["H", "2a", 0.472, 0.0007, 0.8872], ["P", "2a", 0.2457, 0.0184, 0.9137], ["O", "2a", 0.1363, 0.7888, 0.9229], ["O", "2a", 0.2561, 0.1721, 0.0327], ["F", "2a", 0.1966, 0.1471, 0.4644], ["F", "2a", 0.2199, 0.7426, 0.643], ["F", "2a", 0.214, 0.455, 0.244], ["F", "2a", 0.42, 0.4458, 0.8088], ["F", "2a", 0.4102, 0.7513, 0.4072]], "relaxed_in": "r²SCAN+rVV10", "starting_structure": "a calculated one from the Materials Cloud three-dimensional crystals database, as copied in the data set Massive Atomic Diversity"}, "ground_state": {"method": "r²SCAN+rVV10", "program": "our DFT code", "energy_above_hull_meV_per_atom": 462, "magnetic_order": "none"}, "notes_on_the_results": {"notes": ["Charges from +2 to −2 were calculated, in a supercell of 128 atoms whose images lie 11.9 Å apart. There, at one mean-value k-point, away from Γ, VASP relaxed nine defect structures with PBEsol, and then, with r²SCAN+rVV10, the best at each charge that the defect held. A relaxation stops, often at its first step in the second functional, once it is predicted to gain under 4 meV more in the first or 8 meV in the second, and that gain is counted. One that runs out of steps may have up to 50 meV left. The size correction (after Kumagai and Oba) uses a static permittivity of 2.8 to 3.5 by axis. Of two sites it is on the one that is lowest at a charge of 0, by 0.07 eV in PBEsol. Its other charges were started only there, and on another site its levels may differ.", "VASP then ran DD-RSH-CAM on three of the defect's structures and on the perfect cell, with the atoms held. Those are the states that were stable in r²SCAN or might become so, and the hybrid hasn't tested any other charge. The valence-band top is the perfect cell's highest level, moved by r²SCAN's step from its k-point to the true top, and the gap of 7.4 eV is DD-RSH-CAM's by our DFT code. DD-RSH-CAM's share of exact exchange falls from 100% at short range to 41% at long range, which is the inverse of the crystal's electronic permittivity, and is half way between at 0.4 Å.", "As the Fermi level rises through the gap, the defect's charge goes from +2 to +1, then 0. (+2/+1) lies 0.84 eV above the valence-band top and 6.53 eV below the conduction-band bottom. (+1/0) lies 1.79 eV above the valence-band top and 5.58 eV below the conduction-band bottom. No negative state was found to be stable in the gap.", "Counting from the valence-band top, the study from r²SCAN+rVV10's energies, in HSE06's gap of 5.0 eV, has (+1/0) at 0.51 eV. That puts (+1/0) 4.53 eV below HSE06's conduction-band bottom.", "At a charge of 0, one H atom nearby moves 1.2 Å, into the empty site, and then has 1 P at 1.40 Å. At a charge of +1, with one unpaired electron and 62% of the atoms' spin on one P and one O, its nearest H (at first 1.03 Å away) moves about 0.65 Å outwards. At a charge of +2, its nearest H (at first 1.03 Å away) moves about 0.75 Å outwards.", "At a charge of +2, DD-RSH-CAM leaves a force of 1.5 eV/Å, net of any in the perfect cell, on an atom, so that state might gain up to some tenths of an eV by relaxing.", "In the study in r²SCAN, the last hole at a charge of +2 and +1 is bound hardly more deeply, if at all, than one that traps itself in the perfect crystal, which gains 0.43 eV with its self-interaction avoided. So it may belong or pass to the host, and those charges may not be stable. In our tests on nine oxides of Zn, Cd or main-group metals, DD-RSH-CAM's gap was always wider than the measured one, by 0.7 eV on average. So this gap may be too wide, and levels may lie nearer one edge or both than is given."]}, "run_times": {"this_property": ["Our DFT code, r²SCAN DFPT permittivity and Born charges with their ground state (32 atoms, 36 k-points, further k-points of its own for the field's response): 27 s on 16 vCPUs (Intel Xeon).", "Our DFT code, RPA@r²SCAN dielectric matrix at one q-point with its ground state (32 atoms, 2 k-points, 1,537 empty bands, 150 eV screening cutoff): 57 s on 16 vCPUs (Intel Xeon).", "Our DFT code, DD-RSH-CAM single point (32 atoms, 18 k-points): 92 s on 16 vCPUs (Intel Xeon).", "Our DFT code, DD-RSH-CAM's screened stand-in single point with band energies (32 atoms, 18 k-points, bands at 4 k-points): 2.5 min on 16 vCPUs (AMD EPYC).", "Our DFT code, r²SCAN single point (32 atoms, 36 k-points): 25 s on 4 vCPUs (AMD EPYC).", "Our DFT code, r²SCAN single point (32 atoms, 120 k-points): 19 s on 16 vCPUs (AMD EPYC).", "Our DFT code, r²SCAN single point with band energies, 3 runs (32 atoms): from 14 s (36 k-points, bands at 28 k-points) to 31 s (36 k-points, bands at 85 k-points) on 16 vCPUs, summing to 60 s.", "Our DFT code, HSE06 single point with band energies (32 atoms, 18 k-points, bands at 3 k-points): 2.2 min on 16 vCPUs (Intel Xeon).", "Our DFT code, r²SCAN DFPT Γ-point phonons, permittivity and Born charges with their ground state (32 atoms, 36 k-points, further k-points of its own for the field's response): 2.4 min on 16 vCPUs (Intel Xeon).", "pydefect, finite-size charge corrections, 11 runs: 2 to 3 s each on 4 vCPUs, summing to 27 s.", "Its runs, timed or not, include those on the perfect crystal, and the semilocal search for the defect's structures."]}}